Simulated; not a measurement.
{"formula": "CaCu3Mn3RuO12", "space_group": "R-3", "property": "relaxed structure and formation energy", "method": {"name": "r²SCAN+U (U = 3 eV on Cu and 1.7 eV on Mn)", "program": "dft", "known_error": "On oxides, oxysalts and halides of mono- and divalent Cu in our tests, each left out of the fit of its elements' energies, it missed measured formation enthalpies by 0.02 eV per atom on average. Its competing phases and elements may have used any of our builds. Put on one zero, their energies agreed within 0.13 meV per atom in nine of ten, but about one magnetic run in fifty ended in another state."}, "notes": ["A learned potential took the relaxation's first steps, and DFT finished it. No distortion of lower symmetry was looked for, except any that an order of spins or orbitals brings, so the crystal may be unstable against one.", "The hull is built from a list of measured and predicted phases of these elements, in the same method. Most of those were relaxed by a learned potential and then loosely by DFT, which in a few left the potential's cell as it was.", "The energies of the metals with a U, and of O₂, F₂ and Cl₂, each have a shift that is fitted to measured formation enthalpies.", "The states at the Fermi level are averaged over about 0.1 eV.", "A label such as O1 counts that element's sites, in the structure's order.", "Our list of phases has no other structure of this formula, so none was compared.", "The relaxed crystal is itself among the listed phases, one from the Materials Project.", "The calculation leaves out spin–orbit coupling, which is strong on Ru, and can change or remove the moments, and with them the order and any gap.", "r²SCAN+U can choose the wrong magnetic order, or give one to a crystal that really has none."], "caution": "Some of these results are doubtful; see the notes after them.", "structure": {"cell": {"a": 10.331, "c": 6.317}, "sites": [["Ca", "3a", 0, 0, 0], ["Cu", "9e", 0.5, 0, 0], ["Mn", "9d", 0.5, 0, 0.5], ["Ru", "3b", 0, 0, 0.5], ["O", "18f", 0.0189, 0.1617, 0.6801], ["O", "18f", 0.0412, 0.2622, 0.082]], "relaxed_in": "r²SCAN+U (U = 3 eV on Cu and 1.7 eV on Mn)", "before_relaxation": {"source": "a calculated one from the Materials Project", "space_group": "R-3", "cell": {"a": 10.596, "c": 6.404}, "sites": [["Ca", "3a", 0, 0, 0], ["Cu", "9e", 0.5, 0, 0], ["Mn", "9d", 0.5, 0, 0.5], ["Ru", "3b", 0, 0, 0.5], ["O", "18f", 0.0074, 0.1544, 0.6805], ["O", "18f", 0.0513, 0.2684, 0.0877]]}}, "values": {"formation_energy_eV_per_atom": -1.63, "energy_above_hull_meV_per_atom": 15, "band_gap_eV": 0.0, "states_at_fermi_level_per_eV_per_atom": 0.2, "unenhanced_sommerfeld_coefficient_mJ_per_K2_per_mol_of_atoms": 0.46, "density_g_per_cm3": 5.88, "volume_Å3_per_atom": 9.73, "magnetic_order": "ferrimagnetic", "kind_of_order_is_decided_in_this_method": true, "net_moment_μB_per_formula_unit": 9.64, "dimensions_of_bonding": 3, "is_polar": false, "nearest_neighbours_Å": {"Mn–O": 1.92, "Cu–O": 1.95, "Ru–O": 1.95, "Ca–O": 2.57}, "neighbours": {"Ca": "12 O (6 at 2.57 and 6 at 2.58 Å) [CaO₁₂ icosahedron]", "Cu": "8 O (4 at 1.95, 2 at 2.74 and 2 at 2.75 Å) [CuO₄ square, angles 85 to 95°; 4 more O at 3.22 Å]", "Mn": "6 O (2 at 1.92, 2 at 1.93 and 2 at 1.94 Å) [MnO₆ octahedron]", "Ru": "6 O at 1.95 Å [RuO₆ octahedron]", "O1": "1 Mn at 1.92 Å, 2 Cu at 1.95 and 2.75 Å, 1 Ru at 1.95 Å and 1 Ca at 2.57 Å", "O2": "2 Mn at 1.93 and 1.94 Å, 2 Cu at 1.95 and 2.74 Å and 1 Ca at 2.58 Å"}, "shortest_distances_of_other_pairs_Å": {"Ca–Ru": 3.16, "Cu–Mn": 3.16, "Ca–Mn": 3.16, "Cu–Ru": 3.16, "Ca–Cu": 3.65, "Cu–Cu": 3.65, "Mn–Mn": 3.65, "Mn–Ru": 3.65}, "lowest_mixture_of_other_formulas": [{"formula": "Mn2RuO6", "space_group": "P4_2/mnm", "share_of_atoms": 0.338, "formation_energy_eV_per_atom": -1.667, "structure_is_from": "our own calculations"}, {"formula": "Ca2Mn3O8", "space_group": "C2/m", "share_of_atoms": 0.325, "formation_energy_eV_per_atom": -2.432, "structure_is_from": "the Materials Project"}, {"formula": "CuO", "space_group": "C2/c", "share_of_atoms": 0.3, "formation_energy_eV_per_atom": -0.813, "structure_is_from": "the Materials Project"}, {"formula": "RuO2", "space_group": "P4_2/mnm", "share_of_atoms": 0.037, "formation_energy_eV_per_atom": -1.292, "structure_is_from": "the Materials Project"}], "energy_above_that_mixture_meV_per_atom": 15}, "notes_on_the_results": {"notes": ["Through its 12 O, Ca shares faces with 6 Mn and 2 Ru, edges with 6 Cu, and corners with 12 Cu. Through its 8 O, Cu shares edges with 2 Ca, 4 Cu, 6 Mn and 2 Ru, and corners with 4 Ca. Through its 6 O, Mn shares faces with 2 Ca, edges with 6 Cu, and corners with 4 Mn (Mn–O–Mn 141°) and 2 Ru. Through its 6 O, Ru shares faces with 2 Ca, edges with 6 Cu, and corners with 6 Mn.", "The formation energy is relative to fcc Ca, Cu's fitted energy, Mn's fitted energy, hcp Ru and O₂'s fitted energy.", "Occupations of the d shells' natural orbitals, out of 1 for each spin, with U = 3 eV on Cu and 1.7 eV on Mn: Cu, majority 1.00 × 2, 0.99, 0.98, 0.97 and minority 1.00, 0.99 × 2, 0.98, 0.39; Mn, majority 1.00, 0.99 × 2, 0.63, 0.51 and minority 0.27, 0.26, 0.13, 0.11 × 2.", "The electrons with a U may settle in several states, and this is the lowest that a search found in this cell.", "The crystal comes out as a metal with its U, which suits insulators: a U favours moments, and an order of charges or orbitals that would open a gap can be missed."]}, "run_times": {"relaxation_and_ground_state": ["r²SCAN+U single point, 2 runs (20 atoms, 54 k-points, spin-polarised): 65 s to 3.6 min each on 4 vCPUs (AMD EPYC).", "r²SCAN+U search for the lowest filling of the orbitals, 2 runs (20 atoms, 3×3×3 k-mesh, spin-polarised, light settings): 15 s to 5.7 min each on 4 vCPUs (AMD EPYC).", "r²SCAN+U relaxation, 6 runs (spin-polarised): from 30 s to 71 s (both of those: 20 atoms, 6×6×6 k-mesh, 6 steps) on 16 vCPUs (AMD EPYC), summing to 5.2 min.", "r²SCAN+U single point, 3 runs (20 atoms, light settings): from 10 s (3×3×3 k-mesh, spin-polarised) to 18 s (175 k-points) on 4 vCPUs (AMD EPYC), summing to 38 s.", "r²SCAN+U single point, 34 runs (spin-polarised): from 8 s (20 atoms, 175 k-points, light settings) to 94 s (40 atoms, 256 k-points) on 16 vCPUs (AMD EPYC), summing to 17 min.", "r²SCAN+U single point with band energies, 2 runs (20 atoms, 8×8×8 k-mesh, spin-polarised): 24 s (bands at 24 k-points) and 50 s (bands at 250 k-points) on 16 vCPUs (AMD EPYC).", "Together these used 7.0 vCPU-hours."]}}